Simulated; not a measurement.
{"formula": "Ga3AlSb4", "space_group": "P-43m", "property": "vacancy", "of": {"defect": "Ga vacancy", "charge": 0}, "method": {"name": "r²SCAN+rVV10 supercell, relaxed in a fixed cell", "program": "dft", "known_error": "In 25 pure metals the vacancy's energy was 0.3 eV from the measured one on average and up to 1.1 eV off, and five vacancies other than O's in compounds with a gap were 0.2 to 1.1 eV too low; no alloy or metallic compound was checked, and of magnetic compounds only two oxides, whose O vacancies were 0.3 and 0.9 eV too high."}, "notes": ["It is in a supercell of 64 atoms that repeats every 12.2 Å.", "In the compound the chemical potential of Ga is at most its element's, and wherever it is lower, the vacancy costs less by as much.", "The search can miss a lower form, in which a neighbouring anion moves into the empty site. Our studies of charges, which also began from that form, put 8 of 47 such vacancies 0.3 to 1.2 eV lower when neutral.", "This functional tends to spread holes that may really be localised, with a distortion and a deep level, and no starting structure was made to localise a single one.", "Only the neutral defect was calculated, though in a crystal with a gap a charged one may cost less.", "The values leave out spin–orbit coupling.", "The remaining notes are on the crystal's structure and ground state.", "Without spin–orbit coupling, a narrow gap in r²SCAN+rVV10 of a compound of Sb, Te, Hg or Tl can be too wide as well as too narrow.", "With spin–orbit coupling a gap in r²SCAN+rVV10 is usually too narrow, so it needn't be nearer the real one than the gap without."], "caution": "Some of these results are doubtful; see the notes after them.", "structure": {"cell": {"a": 6.119}, "sites": [["Ga", "3c", 0, 0.5, 0.5], ["Al", "1a", 0, 0, 0], ["Sb", "4e", 0.2507, 0.2507, 0.2507]], "relaxed_in": "r²SCAN+rVV10", "starting_structure": "an ordered model of a disordered alloy, made by putting other elements into a structure from the Materials Project or the Crystallography Open Database and relaxing it with the learned potential PET-OMat"}, "values": {"formation_energy_with_its_atom_put_in_its_element_eV": 2.38, "the_same_with_no_atom_moved_eV": 2.88, "element_as": "α-Ga (space group Cmce)", "change_of_net_moment_muB": null}, "ground_state": {"method": "r²SCAN+rVV10", "program": "dft", "energy_above_hull_meV_per_atom": 2, "magnetic_order": "none"}, "notes_on_the_results": {"notes": ["Relaxing moves the nearest atoms: 4 Sb by 0.29 Å inwards.", "It has no moment in this cell, where both spins share an odd number of electrons equally, though a lone vacancy would have at least one unpaired. The crystal's gap in r²SCAN+rVV10 is 0.72 eV, and the vacancy leaves 3.0 holes in the valence band or near it. Electrons or holes crowd the band of so small a cell, and an estimate of that, 0.17 eV, has been taken off the energy. Even so, the vacancy's energy can lie 0.5 eV from a lone one's.", "A learned potential (PET-OMat) gave DFT its first guess, and found no other low minimum by pushing the atoms around this vacancy. Two further starting structures for DFT had a new bond between two of the vacancy's anions. Those gave no clearly lower form."]}, "run_times": {"this_property": ["The learned potential PET-OMat, relaxations of a supercell with a vacancy (63 atoms, 1 defect position): 24 s on 16 vCPUs (AMD EPYC).", "r²SCAN+rVV10 relaxation in a fixed cell, 4 runs (2×2×2 k-mesh): from 36 s (64 atoms, 4 steps) to 1.7 min (63 atoms, 7 steps) on 16 vCPUs (AMD EPYC), summing to 4.6 min.", "r²SCAN+rVV10 single point, 8 runs (63 atoms): from 30 s (2×2×2 k-mesh) to 90 s (2×2×2 k-mesh, spin-polarised) on 16 vCPUs (AMD EPYC), summing to 8.6 min.", "r²SCAN+rVV10 single point, 2 runs (8 atoms): 6 s (4×4×4 k-mesh) and 10 s (6×6×6 k-mesh) on 4 vCPUs (AMD EPYC).", "Together these used 3.6 vCPU-hours.", "Its runs, timed or not, include those on the perfect crystal, but not any shared ones behind its element's energy."]}}